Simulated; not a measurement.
{"formula": "NaTlMnCl4", "space_group": "P2_1/m", "property": "altermagnetism and spin splitting", "method": {"name": "r²SCAN+U+rVV10 (U = 1.7 eV on Mn)", "program": "dft", "known_error": "Its classing of a given order agreed with a second analysis for all 137 antiferromagnets in our tests, so it is as sure as the calculated order and structure."}, "notes": ["These values belong to the calculated collinear order, which may well not be the real one, and another order would have others.", "The values leave out spin–orbit coupling.", "The remaining notes are on the crystal's structure and ground state.", "In our tests on five chlorides and bromides, the gap in r²SCAN with a U was up to 1.5 eV too narrow.", "With spin–orbit coupling a gap in r²SCAN+U+rVV10 is usually too narrow, so it needn't be nearer the real one than the gap without.", "r²SCAN+U+rVV10 can choose the wrong magnetic order, or give one to a crystal that really has none."], "structure": {"cell": {"a": 6.756, "b": 6.897, "c": 8.466, "beta": 107.4}, "sites": [["Na", "2e", 0.2168, 0.25, 0.0571], ["Tl", "2e", 0.236, 0.25, 0.5539], ["Mn", "2e", 0.7626, 0.25, 0.174], ["Cl", "2e", 0.5289, 0.25, 0.9068], ["Cl", "2e", 0.574, 0.25, 0.3661], ["Cl", "4f", -0.0071, 0.4942, 0.7813]], "relaxed_in": "r²SCAN+U+rVV10 (U = 1.7 eV on Mn)", "starting_structure": "a calculated one from the Alexandria database"}, "values": {"is_altermagnet": false, "largest_spin_moment_within_a_sphere_μB": 4.29}, "ground_state": {"method": "r²SCAN+U+rVV10", "program": "dft", "energy_above_hull_meV_per_atom": 85, "magnetic_order": "antiferromagnetic"}, "notes_on_the_results": {"notes": ["In the calculated order, spins are opposed in all of the Mn–Mn pairs at 5.19 Å and in all at 6.04 Å. The real crystal's pattern can be another.", "It isn't an altermagnet, since an inversion takes one spin's atoms to the other's, which makes the two spins' bands the same at every k-point. None of the orders that were searched is one."]}}